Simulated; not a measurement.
{"formula": "Na2AgPuBr6", "space_group": "P2_1/c", "property": "orbital make-up of the electronic states", "method": {"name": "r²SCAN+U (U = 1 eV on Pu), with Löwdin's projections of the states", "program": "dft", "known_error": "We haven't tested it with a U on an f shell, and without a U another choice of orbitals often changes a share by 10 to 60% of itself, and typically moves a centre by 0.1 eV, or by 0.3 for an early metal's d and 0.7 for a metal's p."}, "notes": ["The DFT code projects the states on free atoms' orbitals, made orthogonal by Löwdin's method, and our own script averages over energy, so counts and shares are approximate.", "A shell's centre is the mean energy of the middle 80% of its filled states, over all its element's atoms, and its marks are the means around their 10% and 90% points. Its count includes its share of the bonds, so a formally empty shell has one too.", "Energies are from the valence-band top, and states are counted down to −12 eV, or −17 for Pu 6d and Br 4p. A shell may have gaps between its marks, so its centre is a mean and needn't be a level. Weight in a distant band can pull a mark far out, and the centre too.", "The U lowers the filled states of the shell that it acts on and raises the empty ones, so these figures depend on its size.", "In reality the 5f states of Pu are much changed by spin–orbit coupling and by correlation, which are left out, so their figures are only a rough guide.", "The shares of the highest filled and the lowest empty state are means over any states that are degenerate with them. Those within 0.3 eV can differ, since a flatter band nearby can outweigh that state.", "The rest of the states lies in shells that aren't named, such as most elements' outer s, or in no orbital, as between the atoms. Most metals' empty p shells aren't projected on, so their neighbours' counts and shares take in part of that weight.", "The d shell of Pu is wide enough to take in part of the neighbours' states, so its weight in the filled states can be too high.", "These states are calculated without spin–orbit coupling, which would split Br 4p.", "The remaining notes are on the crystal's structure and ground state.", "r²SCAN+U can choose the wrong magnetic order, or give one to a crystal that really has none."], "caution": "The crystal's structure or ground state is in some doubt; see the notes after the results.", "structure": {"cell": {"a": 7.146, "b": 7.701, "c": 12.755, "beta": 121.78}, "sites": [["Na", "4e", 0.1983, 0.0967, 0.7382], ["Ag", "2a", 0, 0, 0], ["Pu", "2d", 0.5, 0, 0.5], ["Br", "4e", 0.1023, 0.1843, 0.428], ["Br", "4e", 0.2447, 0.6815, 0.4216], ["Br", "4e", 0.4055, 0.0588, 0.2533]], "relaxed_in": "r²SCAN+U (U = 1 eV on Pu)", "starting_structure": "a calculated one from the Alexandria database"}, "values": {"filled_shells": {"Ag 4d": {"electrons_per_atom": 9.9, "centre_eV": -2.24, "lower_mark_eV": -3.5, "upper_mark_eV": -0.8}, "Pu 6d": {"electrons_per_atom": 1.9, "centre_eV": null, "lower_mark_eV": null, "upper_mark_eV": -1.7}, "Pu 5f": {"electrons_per_atom": 5.3, "centre_eV": -0.76, "lower_mark_eV": -2.1, "upper_mark_eV": -0.2}, "Br 4p": {"electrons_per_atom": 5.5, "centre_eV": -2.34, "lower_mark_eV": -3.5, "upper_mark_eV": -1.1}}, "shares_within_0.3_eV_of_the_valence_band_top_percent": {"Pu 5f": 79, "Br 4p": 14, "Ag 4d": 6, "the rest": 1}, "shares_within_0.3_eV_of_the_conduction_band_bottom_percent": {"Pu 5f": 91, "Br 4p": 7, "the rest": 2}, "shares_of_the_highest_filled_state_percent": {"Br 4p": 46, "Pu 5f": 30, "Ag 4d": 22, "the rest": 2}, "shares_of_the_lowest_empty_state_percent": {"Pu 5f": 92, "Br 4p": 4, "the rest": 4}, "other_spins_edge_below_the_valence_band_top_eV": 0.37, "other_spins_edge_above_the_conduction_band_bottom_eV": 1.57, "top_and_bottom_have_opposite_spins": false}, "ground_state": {"method": "r²SCAN+U", "program": "dft", "energy_above_hull_meV_per_atom": 21, "magnetic_order": "ferromagnetic", "kind_of_order_is_decided_in_this_method": false}, "notes_on_the_results": {"notes": ["Part of Pu 6d lies far down, among the s bands, which pull its lower mark down to −14.5 eV, and can pull its centre too, which comes out at −4.94 eV, so neither is given as a value.", "The remaining notes are on the crystal's structure and ground state.", "The ground state's moments on plutonium are the spins alone, without the orbital moments that spin–orbit coupling brings. The real moments on plutonium, and their order, may be quite different, or they may vanish.", "The magnetic order is undecided, since the lowest states are too close to rank with confidence. The spins lie 7.1 Å or more apart and hardly couple, so they would be paramagnetic at all but the lowest temperatures.", "The gap depends on the order: in r²SCAN+U and on the same k-points, another state, with opposed spins and no net moment, has a gap that is 0.11 eV wider.", "The electrons with a U may settle in several states, and this is the lowest that a search found in this cell."]}, "run_times": {"this_property": ["r²SCAN+U single point with density of states (20 atoms, 48 k-points, 320-point k-mesh for the density of states, spin-polarised): 3.2 min on 16 vCPUs (Intel Xeon)."]}}